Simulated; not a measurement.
{"formula": "Al2Ge2O7", "space_group": "C2/c", "property": "point defect", "of": {"defect": "Co on Al's site"}, "method": {"name": "HSE06 supercell at one k-point, with the atoms held where r²SCAN left them after a search in PBEsol, and corrected for its size", "program": "VASP 6.6.1, with our DFT code for the band gap and the permittivities, and pydefect 0.10.1 for the correction", "known_error": "Twelve levels of V to Ni in five semiconductors, none an oxide or halide, lay 0.2 eV too near the valence band on average and up to 0.75."}, "notes": ["Charges from +2 to −2 were calculated, in a supercell of 88 atoms whose images lie 9.8 Å apart. There, at one mean-value k-point, away from Γ, VASP relaxed 25 defect structures with PBEsol, and then, with r²SCAN, the best at each charge that the defect held. A relaxation stops, often at its first step in the second functional, once it is predicted to gain under 4 meV more in the first or 8 meV in the second, and that gain is counted. One that runs out of steps may have up to 50 meV left. The size correction (after Kumagai and Oba) uses a static permittivity of 6.1 to 9.1 by axis.", "An electron that might trap itself beside it wasn't sought.", "The remaining notes are on the crystal's structure and ground state.", "The gap in r²SCAN is typically 20 to 30% too narrow, by our tests."], "caution": "Some of these results are doubtful; see the notes after them.", "structure": {"cell": {"a": 7.159, "b": 7.742, "c": 9.716, "beta": 110.5}, "sites": [["Al", "8f", 0.1706, 0.0769, 0.4788], ["Ge", "8f", 0.2406, 0.2518, 0.7945], ["O", "4e", 0, 0.6657, 0.25], ["O", "8f", 0.1008, 0.0831, 0.1026], ["O", "8f", 0.2111, 0.2723, 0.3714], ["O", "8f", 0.2135, 0.4314, 0.1016]], "relaxed_in": "r²SCAN", "starting_structure": "a measured one from the Crystallography Open Database"}, "values": {"stable_charges": null, "transition_levels": null}, "ground_state": {"method": "r²SCAN", "program": "our DFT code", "energy_above_hull_meV_per_atom": 28, "magnetic_order": "none"}, "notes_on_the_results": {"notes": ["VASP then ran HSE06 on four of the defect's structures and on the perfect cell, with the atoms held. Those are the states that were stable in r²SCAN or might become so, and the hybrid hasn't tested any other charge. The valence-band top is the perfect cell's highest level, moved by r²SCAN's step from its k-point to the true top, and the gap of 5.6 eV is HSE06's by our DFT code.", "Its levels in HSE06 aren't settled, since not every run finished soundly.", "Counting from the valence-band top, the study from r²SCAN's energies, in the same gap, has (+1/0) at 1.23 eV; (0/−1) at 3.59 eV.", "These further numbers aren't settled. By HSE06's own states, at +1, 0 and −1, (+1/0) lies 0.46 eV above the valence-band top, and (0/−1) lies 2.46 eV below the conduction-band bottom."]}, "run_times": {"this_property": ["Our DFT code, r²SCAN single point (22 atoms, 45 k-points): 7 s on 4 vCPUs (AMD EPYC 9R45).", "Our DFT code, HSE06 single point with band energies (22 atoms, 30 k-points, bands at 1 k-point): 48 s on 16 vCPUs (AMD EPYC).", "Our DFT code, r²SCAN single point with band energies (22 atoms, 75 k-points, bands at 4 k-points): 14 s on 4 vCPUs (AMD EPYC).", "Our DFT code, r²SCAN DFPT Γ-point phonons, permittivity and Born charges with their ground state (22 atoms, 45 k-points, further k-points of its own for the field's response): 35 s on 16 vCPUs (AMD EPYC).", "pydefect, finite-size charge corrections, 30 runs: 2 to 3 s each on 4 vCPUs, summing to 74 s.", "Its runs, timed or not, include those on the perfect crystal, and the semilocal search for the defect's structures."]}}